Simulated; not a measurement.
{"formula": "Zr4CS5", "space_group": "C2/m", "property": "orbital make-up of the electronic states", "method": {"name": "r²SCAN, with Löwdin's projections of the states", "program": "our DFT code", "known_error": "In our tests on 61 crystals, our DFT code and VASP agreed within 0.05 eV on a centre and 1 point on a share nine times in ten, but another choice of orbitals often changes a share by 10 to 60% of itself, and typically moves a centre by 0.1 eV, or by 0.3 for an early metal's d and 0.7 for a metal's p."}, "notes": ["Our DFT code projects the states on free atoms' orbitals, made orthogonal by Löwdin's method, and our own script averages over energy, so counts and shares are approximate.", "A shell's centre is the mean energy of the middle 80% of its filled states, over all its element's atoms, and its marks are the means around their 10% and 90% points. Its count includes its share of the bonds, so a formally empty shell has one too.", "Energies are from the Fermi level, and states are counted down to −17 eV. A shell may have gaps between its marks, so its centre is a mean and needn't be a level. Weight in a distant band can pull a mark far out, and the centre too.", "Densities of states are of both spins, and are converged to about 5%, except beside narrow peaks and in dips. Those at the Fermi level are averaged over about 0.1 eV, so beside a steep edge they take in its tail.", "The rest of the states lies in shells that aren't named, such as most elements' outer s, or in no orbital, as between the atoms. Most metals' empty p shells aren't projected on, so their neighbours' counts and shares take in part of that weight."], "values": {"filled_shells": {"Zr 4d": {"electrons_per_atom": 2.8, "centre_eV": null, "lower_mark_eV": null, "upper_mark_eV": -0.9}, "C 2p": {"electrons_per_atom": 3.4, "centre_eV": -3.28, "lower_mark_eV": -4.8, "upper_mark_eV": -2.3}, "S 3p": {"electrons_per_atom": 4.6, "centre_eV": -3.55, "lower_mark_eV": -5.2, "upper_mark_eV": -1.8}}, "states_at_the_fermi_level_per_eV_per_atom": 0.34, "mean_states_per_eV_per_atom_in_ranges_from_the_fermi_level": {"−1.5 to 0 eV": 0.18, "−0.3 to 0 eV": 0.3, "0 to 0.3 eV": 0.31, "0 to 1.5 eV": 0.28}, "shares_at_the_fermi_level_percent": {"Zr 4d": 73, "S 3p": 22, "C 2p": 2, "the rest": 3}, "states_at_the_fermi_level_per_eV_per_atom_of_its_element": {"Zr 4d": 0.61, "C 2p": 0.06, "S 3p": 0.15}}, "structure": {"cell": {"a": 15.675, "b": 3.555, "c": 7.168, "beta": 102.69}, "sites": [["Zr", "4i", 0.1537, 0, 0.0801], ["Zr", "4i", 0.4995, 0, 0.2289], ["C", "2a", 0, 0, 0], ["S", "2c", 0, 0, 0.5], ["S", "4i", 0.3306, 0, 0.1728], ["S", "4i", 0.3357, 0, 0.6671]], "relaxed_in": "r²SCAN", "starting_structure": "a calculated one from the Alexandria database"}, "ground_state": {"method": "r²SCAN", "program": "our DFT code", "energy_above_hull_meV_per_atom": 44, "magnetic_order": "none"}, "notes_on_the_results": {"notes": ["Part of Zr 4d lies far down, among the s bands, which pull its lower mark down to −9.9 eV, and can pull its centre too, which comes out at −3.82 eV, so neither is given as a value.", "Within 1.5 eV of the Fermi level the density of states, per eV and atom and averaged over about 0.1 eV, is highest (0.35) at +0.05 eV. Within 1.5 eV of the Fermi level it is lowest (0.048) at −1.10 eV."]}, "run_times": {"this_property": ["Our DFT code, r²SCAN single point with density of states (10 atoms, 500 k-points, 3,610-point k-mesh for the density of states): 2.1 min on 16 vCPUs (Intel Xeon)."]}}